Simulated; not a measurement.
{"formula": "HgZnS2", "space_group": "Pmc2_1", "property": "Pockels effect", "method": {"name": "r²SCAN perturbation theory for χ⁽²⁾, the Raman tensors, the Born charges and the vibrations at Γ, in a clamped cell at 0 K and at low optical frequency", "program": "The DFT code, with our own scripts for combining those by Veithen, Gonze and Ghosez's formula", "known_error": "In our tests on three crystals whose gaps in r²SCAN are under 1.5 eV, CdSe's r was 0.9 times the measured one, GaAs's 1.4 times, and CuCl's had the wrong sign."}, "notes": ["r is in Voigt's notation, with x, y and z along a, b and c. Symmetry gives the entries that aren't listed, and all change sign in the inverted crystal.", "Each largest value is over all polarisations of the light and directions of the field. The field's sense, which isn't given, is the one that makes r positive, and its parts' signs follow that.", "A field E changes the refractive index n by −n³rE/2.", "The tests that give the known error had no compound of Hg.", "The values leave out spin–orbit coupling."], "caution": "The crystal's structure or ground state is in some doubt; see the notes after the results.", "values": {"largest_r_pm_per_V": 6.96, "largest_n3r_pm_per_V": 128, "largest_n3r_over_the_permittivity_along_the_field_pm_per_V": 9.07, "of_the_largest_r": {"light_polarised": "along c", "field": "along c", "electrons_part_pm_per_V": 3.15, "ions_part_pm_per_V": 3.81, "clamped_permittivity_along_the_field": 14.1, "vibrations_that_give_most": [{"frequency_cm-1": 70, "part_pm_per_V": 1.68, "kinetic_energy": "57% on Zn, 25% on Hg and 19% on S"}, {"frequency_cm-1": 32, "part_pm_per_V": 0.96, "kinetic_energy": "82% on Hg"}, {"frequency_cm-1": 223, "part_pm_per_V": 0.55, "kinetic_energy": "76% on S and 20% on Zn"}]}, "r_pm_per_V": {"r33": -6.96, "r23": 5.18, "r51": 4.32, "r42": 2.76, "r13": 2.08}, "electrons_parts_pm_per_V": {"r33": -3.15, "r23": 1.78, "r51": 1.14, "r42": 1.75, "r13": 1.19}, "ions_parts_pm_per_V": {"r33": -3.81, "r23": 3.4, "r51": 3.18, "r42": 1.01, "r13": 0.89}, "refractive_indices_for_light_polarised": {"along a": 2.59, "along b": 2.623, "along c": 2.642}}, "structure": {"cell": {"a": 3.951, "b": 6.954, "c": 6.565}, "sites": [["Hg", "2a", 0, 0.1729, 0], ["Zn", "2b", 0.5, 0.3378, 0.4914], ["S", "2a", 0, 0.1808, 0.3885], ["S", "2b", 0.5, 0.3565, 0.847]], "relaxed_in": "r²SCAN", "starting_structure": "a calculated one from the Alexandria database"}, "ground_state": {"method": "r²SCAN", "program": "dft", "energy_above_hull_meV_per_atom": 29, "magnetic_order": "none"}, "notes_on_the_results": {"notes": ["The electrons' response keeps r²SCAN's own gap, which is about 1.0 eV on its k-mesh, though a mesh can miss the band edges. The cell is clamped, as above its acoustic resonances, so the part that a piezoelectric strain adds is left out.", "The product n³r is largest for about the same light and field as r.", "The ratio of n³r to the clamped permittivity along the field is largest for about the same light and field as r.", "The remaining notes are on the crystal's structure and ground state.", "Without spin–orbit coupling, a narrow gap in r²SCAN of a compound of Sb, Te, Hg or Tl can be too wide as well as too narrow."]}, "run_times": {"this_property": ["r²SCAN DFPT Raman tensors and χ⁽²⁾ with their ground state (8 atoms, 96 k-points, 1,440-point k-mesh for the density and further k-points of its own for the field's response): 26 min on 16 vCPUs (Intel Xeon).", "r²SCAN DFPT Γ-point phonons, permittivity and Born charges with their ground state (8 atoms, 128 k-points, 686-point k-mesh for the density and further k-points of its own for the field's response): 4.2 min on 16 vCPUs (Intel Xeon).", "Together these used 8.1 vCPU-hours."]}}